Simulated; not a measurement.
{"formula": "CoNb4C2S4", "space_group": "P2/m", "property": "magnetic ground state among collinear orders", "method": {"name": "r²SCAN", "program": "dft", "known_error": "On metals of V to Ni other than oxides and halides in our tests, it told rightly whether a magnet has a net moment or is an antiferromagnet in 82 of 96, made strong magnets' net moments 14% too large on average, and gave moments to 13 of 22 that have no magnetic order. Its competing phases and elements may have used any of our builds. Put on one zero, their energies agreed within 0.13 meV per atom in nine of ten, but about one magnetic run in fifty ended in another state."}, "notes": ["The moments are spins alone, and a site's is that within a sphere whose radius is about 0.4 of its atom's shortest bond.", "Plain r²SCAN's moments in the antiferromagnetic metals that we tested were about right where the measured ones are large, but 1 to 2 μB too high where those are about 2 μB or less. Plain r²SCAN also gives moments, small or large, to many metals that have no magnetic order.", "r²SCAN puts the magnetic metals Cr, Fe and Co too low in energy beside many of their compounds, so this crystal's energy above the hull may be too high."], "caution": "Some of these results are doubtful; see the notes after them.", "values": {"magnetic_order": "antiferromagnetic", "kind_of_order_is_decided_in_this_method": true, "net_moment_μB_per_formula_unit": 0.0, "site_moments_μB": {"Co": [1.75, -1.75]}, "list_of_orders": [{"order": "the ground state's order (spins opposed in all of the Co–Co pairs at 3.33 Å, all at 5.75 Å and all at 8.64 Å)", "energy_meV_per_magnetic_atom": -52}, {"order": "spins opposed in all of the Co–Co pairs at 3.33 Å, none at 5.75 Å and all at 8.64 Å", "energy_meV_per_magnetic_atom": -45}, {"order": "spins opposed in all of the Co–Co pairs at 3.33 Å, all at 5.75 Å and none at 8.64 Å", "energy_meV_per_magnetic_atom": -40}, {"order": "spins opposed in all of the Co–Co pairs at 3.33 Å, none at 5.75 Å and none at 8.64 Å", "energy_meV_per_magnetic_atom": -40}, {"order": "parallel spins", "energy_meV_per_magnetic_atom": 0}]}, "structure": {"cell": {"a": 5.753, "b": 3.326, "c": 8.63, "beta": 102.43}, "sites": [["Co", "1a", 0, 0, 0], ["Nb", "2m", 0.1146, 0, 0.3629], ["Nb", "2n", 0.3698, 0.5, 0.6357], ["C", "1f", 0, 0.5, 0.5], ["C", "1g", 0.5, 0, 0.5], ["S", "2m", 0.2763, 0, 0.8323], ["S", "2n", 0.2269, 0.5, 0.1682]], "relaxed_in": "r²SCAN", "starting_structure": "a calculated one from the Materials Project"}, "ground_state": {"method": "r²SCAN", "program": "dft", "energy_above_hull_meV_per_atom": 14}, "notes_on_the_results": {"notes": ["By their coarse meshes of k-points, the list's energies can be several meV off.", "Spins are opposed in all of the Co–Co pairs at 3.33 Å. The spins form alternating (1 1 −1) layers, 2.8 Å apart.", "This is the lowest state found from 15 collinear starts. The list's distances and energies, per Co, are from rougher runs with fewer k-points, on the structure relaxed from parallel spins. With the two compared states relaxed and with the full k-points, this state lies 48 meV per Co below parallel spins. The list leaves out further states, from −25 up."]}}